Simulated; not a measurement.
{"material": "amorphous Si₄O₅N₂", "defect": "N in place of O", "method": "These results are calculated by density functional theory, in the hybrid HSE06 unless a key names another functional. The film is modelled by 6 periodic cells, with no surface, which were chosen from 32 for a low energy, a wide gap and few dangling bonds. First learned NEP potentials quenched them from the melt at about 4 K/ps and a chosen density, with springs against gas molecules, and the learned PET-MAD-S 1.6 annealed those. r²SCAN then aged each by keeping whichever of over 100 local disturbances lowered it, and r²SCAN+rVV10 relaxed it to zero stress. Plain r²SCAN then relaxed its atoms once more. Each site is a random O atom of a cell. The film only relaxes about the defect, and isn't melted or annealed with it, so an impurity that was there during growth may be bonded otherwise. Our plane-wave PAW DFT code relaxed each charge at fixed volume and spin, first in r²SCAN (500 eV) from distorted starts and from the neighbouring charges' structures, and then in HSE06 (450 eV) from the best of those, at the k-point (¼, ¼, ¼), with Γ too for the band edges. Spin–orbit coupling and zero-point motion are left out. Charged cells have Kumagai and Oba's correction, and vertical levels that of Gake et al., both in our own code, with the film's dielectric constants from perturbation theory in r²SCAN, at Γ in one to three of its cells.", "known_error": "In our tests, mostly on vacancies, H and main-group guests in oxides and nitrides, a site's thermodynamic level in HSE06 moved by 0.05 eV in VASP at the same structures (root mean square), by 0.2 in a cell four times as large, and by 0.2 with 60% more starts, which moved a mean of six sites by 0.1. Most hardly moved, and a few by 1 eV or more. Those starts moved HSE06's vertical levels by 0.4 eV, and formation energies in both HSE06 and r²SCAN by 0.2, apart from two sites in Si₃N₄. Where we compared them, HSE06's gaps of such cells lay from about 1.5 eV under measured ones (SiO₂ and AlN) to about 1 over (Nb₂O₅), so whether a level near an edge is in a real film's gap isn't settled.", "check_against_measurements": "We found no measured level of an identified defect in an amorphous nitride. In HSE06, eleven vertical levels in amorphous oxides were 0.9 eV from measured absorption, photoemission and detrapping energies (root mean square), which misses our bar of 0.6, though an absorption also has the attraction that these leave out. The error in a change was 1.2 eV, against 2.1 for predicting none. HSE06's thermodynamic levels in two silicate glasses failed against redox potentials in melts: under 80% of pairs were in order, and changes were worse than predicting none. A melt compensates each charge and these cells don't, and the errors follow the defect's charge, by about 1 eV for each unit.", "warnings": ["Some of these results are doubtful; see the notes after them."], "definitions": "A level is the Fermi level at which two relaxed charges are equal in energy, whatever barrier lies between them. A vertical level keeps the atoms of its first charge, and has no attraction between electron and hole. Each method's edges are its own highest filled and lowest empty levels of the same cell with nothing added. They can be tail states, and they and the film's own traps can lie on the miscoordinated atoms that a fast quench leaves. U is the level at which a charge gains an electron less that at which it loses one. It is given only at sites where every carrier is on or beside the defect, so its mean needn't be the difference of the mean levels. A carrier counts as spread if under about half of it lies in a sphere of 15 atoms' volume. So small a cell can't hold a shallow, hydrogen-like state. A state with no unpaired electron is spin-restricted. Each method has its own state of each charge, which is the lowest that it found, except that one with a spread carrier has to be 0.7 eV lower to count, and one with a carrier trapped elsewhere 0.5 eV. Charges that weren't tried can be lower, as the film itself can trap further carriers. A bond is any contact within 0.45 Å of the covalent radii's sum that no third atom bridges at over 80°. Formation energies have the Fermi level at the method's own valence edge, and exchange atoms with N₂ molecules and O₂ molecules. They leave out what the glass itself gained, where undoing the defect shows a gain. An atom's spin or share is that in its Voronoi cell.", "charges_tried": ["+1", "0", "−1"], "site": "3 of 6", "place_angstrom": [6.6, 7.23, 6.44], "bonds_of_the_O_that_was_there_in_r2scan": "Si at 1.62, Si at 1.64 Å", "the_host_cells_atoms_by_number_of_bonds_in_r2scan": {"N": {"2": 1, "3": 19}, "O": {"2": 49, "3": 1}, "Si": {"4": 40}}, "structure_before_relaxing_made_from_the_r2scan_host": {"lattice_angstrom": [[11.6, 0.267, -0.137], [0.267, 11.379, 0.111], [-0.137, 0.111, 11.269]], "positions_angstrom": {"N1": [10.66, 8.31, 9.76], "N2": [6.32, 10.65, 8.86], "N3": [9.03, 11.58, 1.66], "N4": [0.38, 2.73, 5.43], "N5": [5.75, 4.04, 0.46], "N6": [9.39, 2.13, 3.01], "N7": [0.46, 5.58, 5.05], "N8": [8.71, 9.1, 3.46], "N9": [8.63, 5.84, 7.69], "N10": [0.14, 0.65, 1.58], "N11": [6.67, 2.21, 2.33], "N12": [10.75, 4.31, 6.97], "N13": [6.75, 9.85, 6.01], "N14": [4.08, 11.04, 10.7], "N15": [3.14, 1.03, 8.37], "N16": [11.04, 7.17, 7.24], "N17": [11.23, 8.55, 4.75], "N18": [7.51, 11.49, 4.0], "N19": [1.23, 5.93, 2.29], "N20": [3.11, 2.29, 5.88], "O21": [8.53, 3.52, 9.01], "O22": [10.58, 6.41, 0.52], "O23": [11.06, 1.41, 7.45], "O24": [10.73, 4.4, 2.2], "O25": [3.9, 9.74, 8.29], "O26": [10.17, 6.84, 2.97], "O27": [8.75, 8.47, 7.62], "O28": [2.94, 11.08, 1.73], "O29": [3.9, 3.63, 8.17], "O30": [2.16, 3.85, 3.79], "O31": [10.66, 10.77, 3.22], "O32": [3.96, 5.94, 7.03], "O33": [4.07, 2.56, 1.99], "O34": [8.33, 3.08, 0.31], "O35": [1.47, 10.13, 3.6], "O36": [3.3, 7.2, 0.8], "O37": [1.34, 1.04, 10.48], "O38": [1.55, 10.59, 7.69], "O39": [4.62, 1.1, 4.02], "O40": [4.81, 9.13, 1.45], "O41": [5.85, 6.69, 0.59], "O42": [3.05, 4.59, 0.67], "O43": [1.83, 1.27, 3.64], "O44": [1.87, 7.54, 6.35], "O45": [5.56, 0.97, 6.52], "O46": [10.76, 10.06, 7.71], "O47": [6.25, 8.66, 4.02], "O48": [3.63, 11.07, 6.06], "O49": [3.56, 2.44, 10.71], "O50": [9.65, 4.41, 4.5], "O51": [1.16, 6.38, 10.83], "O52": [8.02, 4.45, 2.36], "O53": [11.61, 11.2, 5.51], "O54": [8.81, 10.16, 10.03], "O55": [7.75, 1.23, 9.98], "O56": [11.31, 10.87, 10.62], "O57": [6.25, 4.62, 7.84], "O58": [5.22, 0.18, 1.65], "O59": [1.4, 2.96, 7.97], "O60": [4.95, 8.57, 10.26], "O61": [7.26, 5.57, 10.06], "O62": [10.77, 5.58, 9.39], "O63": [3.04, 6.22, 4.48], "O64": [4.67, 5.67, 9.63], "O65": [4.3, 8.2, 5.75], "O66": [10.1, 9.19, 1.02], "O67": [8.22, 11.56, 7.68], "O68": [10.29, 2.01, 10.48], "O69": [8.93, 7.15, 5.3], "Si70": [2.94, 1.07, 10.08], "Si71": [4.12, 3.39, 0.61], "Si72": [5.16, 1.51, 2.57], "Si73": [10.22, 0.91, 2.2], "Si74": [3.32, 6.95, 5.93], "Si75": [3.11, 10.95, 7.59], "Si76": [11.1, 5.98, 1.97], "Si77": [7.33, 9.91, 4.32], "Si78": [1.48, 0.11, 2.59], "Si79": [4.7, 5.01, 8.13], "Si80": [7.89, 1.13, 2.8], "Si81": [7.65, 4.85, 8.64], "Si82": [8.73, 2.47, 10.25], "Si83": [4.25, 1.02, 5.56], "Si84": [11.66, 11.25, 7.12], "Si85": [5.82, 5.58, 10.8], "Si86": [10.34, 5.67, 7.84], "Si87": [4.74, 7.85, 0.46], "Si88": [5.88, 8.44, 5.6], "Si89": [10.32, 8.54, 8.07], "Si90": [9.41, 10.02, 2.23], "Si91": [8.19, 7.19, 6.76], "Si92": [10.2, 9.68, 10.7], "Si93": [9.71, 7.88, 4.1], "Si94": [9.41, 3.85, 3.0], "Si95": [1.88, 2.52, 4.67], "Si96": [2.24, 5.98, 0.85], "Si97": [0.07, 2.6, 7.14], "Si98": [2.92, 2.53, 7.57], "Si99": [11.06, 4.46, 5.28], "Si100": [11.49, 0.99, 10.96], "Si101": [11.18, 6.78, 10.39], "Si102": [7.14, 3.5, 1.34], "Si103": [1.76, 5.41, 3.88], "Si104": [6.72, 11.09, 7.17], "Si105": [0.36, 7.08, 5.94], "Si106": [4.88, 10.02, 9.55], "Si107": [7.88, 11.23, 9.26], "Si108": [11.73, 10.12, 4.33], "Si109": [4.36, 10.63, 1.11], "N110": [6.6, 7.23, 6.44]}}, "gap_in_hse06_ev": 5.06, "gap_in_r2scan_ev": 4.09, "levels": [{"charges": "+1/0", "above_valence_edge_in_hse06_ev": 0.36, "below_conduction_edge_in_hse06_ev": 4.7, "above_valence_edge_in_r2scan_ev": -0.5}, {"charges": "0/−1", "above_valence_edge_in_hse06_ev": 1.5, "below_conduction_edge_in_hse06_ev": 3.57, "above_valence_edge_in_r2scan_ev": 0.91}], "vertical_levels": [{"from_charge": "+1", "to_charge": "0", "above_valence_edge_in_hse06_ev": 4.83, "below_conduction_edge_in_hse06_ev": 0.23}, {"from_charge": "0", "to_charge": "−1", "above_valence_edge_in_hse06_ev": 2.84, "below_conduction_edge_in_hse06_ev": 2.22}, {"from_charge": "−1", "to_charge": "0", "above_valence_edge_in_hse06_ev": 0.44, "below_conduction_edge_in_hse06_ev": 4.62}], "u_by_charge_in_hse06_ev": {"0": 1.14}, "states_in_hse06": [{"charge": "+1", "unpaired_electrons": 0, "carriers": "on or beside the defect", "lowest_of_the_charges_tried_at_fermi_levels": "below 0.36 eV", "formation_energy_in_hse06_ev": 4.89, "formation_energy_in_r2scan_ev": 5.58, "correction_included_in_hse06_ev": 0.33, "bonds_of_the_added_N": "N at 1.59, Si at 1.68, Si at 1.74 Å", "new_bonds_between_anions": ["N13–N110 at 1.59 Å"], "other_minima": [{"uncorrected_energy_over_this_in_hse06_ev": 0.08, "unpaired_electrons": 2, "carriers": "some trapped elsewhere in the film"}], "unpaired_electrons_tried_in_either_method": [0, 2], "starts": {"HSE06": 2, "r²SCAN": 15}, "largest_force_ev_per_angstrom": 0.037, "relaxed_positions_of_atoms_that_moved_over_0.15_angstrom": {"N13": [6.86, 9.65, 6.09], "N18": [7.61, 11.52, 4.18], "O27": [8.91, 8.61, 7.67], "O32": [4.06, 6.09, 7.02], "O45": [5.6, 0.83, 6.47], "O46": [10.9, 10.09, 7.77], "O47": [6.11, 8.98, 3.86], "O65": [4.12, 8.21, 5.46], "Si88": [5.62, 8.6, 5.33], "Si89": [10.47, 8.58, 8.11], "Si91": [8.26, 7.41, 6.81], "N110": [6.7, 8.13, 6.52]}}, {"charge": "0", "unpaired_electrons": 1, "carriers": "on or beside the defect", "lowest_of_the_charges_tried_at_fermi_levels": "above 0.36 eV and below 1.50 eV", "formation_energy_in_hse06_ev": 5.24, "formation_energy_in_r2scan_ev": 5.09, "bonds_of_the_added_N": "Si at 1.69, Si at 1.69 Å", "atoms_with_most_spin": [{"atom": "N110", "spin": 0.74}, {"atom": "N13", "spin": 0.18, "from_the_added_atom_angstrom": 2.5, "bonds": "Si at 1.70, Si at 1.72, Si at 1.81 Å"}], "unpaired_electrons_tried_in_either_method": [1], "starts": {"HSE06": 1, "r²SCAN": 12}, "largest_force_ev_per_angstrom": 0.021, "relaxed_positions_of_atoms_that_moved_over_0.15_angstrom": {"O65": [4.21, 8.24, 5.61], "N110": [6.54, 7.4, 6.61]}}, {"charge": "−1", "unpaired_electrons": 0, "lowest_of_the_charges_tried_at_fermi_levels": "above 1.50 eV", "formation_energy_in_hse06_ev": 6.74, "formation_energy_in_r2scan_ev": 6.0, "correction_included_in_hse06_ev": 0.35, "bonds_of_the_added_N": "Si at 1.62, Si at 1.64 Å", "unpaired_electrons_tried_in_either_method": [0], "starts": {"HSE06": 1, "r²SCAN": 8}, "largest_force_ev_per_angstrom": 0.048}], "notes_on_the_results": {"warnings": ["HSE06 often shares a hole between two O in silica, as at five of our six sites of Al there, where spin resonance finds it on one."]}}